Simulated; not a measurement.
{"formula": "Rb2KUCl6", "space_group": "C2/m", "property": "Bader charges", "method": {"name": "r²SCAN+U (U = 1 eV on uranium), with Bader's analysis of the density", "program": "our DFT code", "known_error": "In our tests on over 100 crystals, our DFT code's and VASP's mean charges of an element differed by 0.01 e in the median, and by about 0.3 e at most, in perchlorates, where our DFT code's match a calculation with all the electrons."}, "notes": ["A Bader charge is not an oxidation state: in a salt it's usually smaller, and in an alloy it also counts how the atoms share the space.", "Our own script averages the atoms' charges, and gives any maximum of the density on a bond between two like atoms of a non-metal or metalloid to those atoms.", "The values leave out spin–orbit coupling.", "The remaining notes are on the crystal's structure and ground state.", "The ground state's moments on uranium are the spins alone, without the orbital moments that spin–orbit coupling brings. The real moments on uranium, and their order, may be quite different, or they may vanish.", "In our tests on UO₂, CeO₂ and CeF₃, the gap in r²SCAN+U was about 1 to 3 eV too narrow (against the measured gaps in Chen and Kaltsoyannis, J. Phys. Chem. C 126, 11426, 2022; Lukens et al., Chemical Science, 2023; and Itoh et al., Journal of Luminescence, 2009).", "With spin–orbit coupling a gap in r²SCAN+U is usually too narrow, so it needn't be nearer the real one than the gap without.", "r²SCAN+U can choose the wrong magnetic order, or give one to a crystal that really has none."], "caution": "The crystal's structure or ground state is in some doubt; see the notes after the results.", "values": {"mean_charges_e": {"Rb": 0.89, "K": 0.86, "U": 2.13, "Cl": -0.8}, "mean_basin_volumes_Å3": {"Rb": 31.0, "K": 21.1, "U": 21.6, "Cl": 38.9}}, "structure": {"cell": {"a": 13.481, "b": 7.873, "c": 8.018, "beta": 124.2}, "sites": [["Rb", "4i", 0.2468, 0, 0.7249], ["K", "2a", 0, 0, 0], ["U", "2d", 0, 0.5, 0.5], ["Cl", "4i", 0.2688, 0, 0.1546], ["Cl", "8j", 0.0676, 0.2557, 0.3344]], "relaxed_in": "r²SCAN+U (U = 1 eV on uranium)", "starting_structure": "a calculated one from the Alexandria database"}, "ground_state": {"method": "r²SCAN+U", "program": "our DFT code", "energy_above_hull_meV_per_atom": 30, "magnetic_order": "ferromagnetic", "kind_of_order_is_decided_in_this_method": false}, "notes_on_the_results": {"notes": ["The basins leave out 4% of the cell, where the density is under 0.001 electrons per bohr³.", "The remaining notes are on the crystal's structure and ground state.", "The magnetic order is undecided, since the lowest states are too close to rank with confidence. The spins lie 7.8 Å or more apart and hardly couple, so they would be paramagnetic at all but the lowest temperatures."]}, "run_times": {"this_property": ["Our DFT code, r²SCAN+U single point with Bader charges (10 atoms, 120 k-points, spin-polarised): 28 s on 16 vCPUs (Intel Xeon)."]}}